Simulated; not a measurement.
{"material": "amorphous Zr₃₉Cu₃₃Ti₂₈", "nominal_atomic_percent": {"Cu": 33.0, "Ti": 28.0, "Zr": 39.0}, "how_its_cells_were_made": "The learned potential PET-MAD-S 1.6 cooled 6 melts of about 100 atoms (starting temperature 1600 to 2000 K) at 13 to 16 K/ps, with its pressure corrected to DFT's, to 45% of their starting temperature, and then to 300 K in a few ps. VASP, in r²SCAN at one k-point, without spin, then relaxed each glass's atoms and volume at 0 K. So fast a quench leaves more disorder than a real glass has, and the composition may really crystallise or unmix.", "cell": "Number 1 of 6. One cell's values scatter about the glass's.", "atoms_in_the_cell": {"Cu": 32, "Ti": 27, "Zr": 38}, "structure": {"method": "A learned potential's quench, relaxed in r²SCAN by VASP.", "cubic_cell_side_angstrom": 11.979, "positions_angstrom": {"Cu": [[3.13, 10.92, 1.15], [0.76, 3.02, 8.99], [4.55, 9.33, 11.79], [11.43, 2.18, 4.13], [6.33, 4.23, 7.43], [11.97, 0.75, 9.67], [11.38, 6.19, 6.17], [6.51, 2.3, 5.66], [9.51, 8.28, 11.21], [6.05, 7.67, 0.7], [9.47, 0.07, 8.98], [11.15, 8.8, 3.97], [1.65, 5.33, 1.35], [2.92, 1.44, 0.28], [10.29, 11.47, 2.54], [6.96, 11.49, 9.32], [0.57, 2.26, 11.64], [6.52, 0.2, 4.14], [2.45, 9.03, 4.82], [6.66, 4.84, 2.33], [11.65, 4.89, 4.01], [6.06, 5.35, 11.86], [2.41, 4.58, 3.93], [4.53, 11.48, 8.06], [9.75, 11.03, 6.67], [2.75, 2.14, 7.19], [0.59, 5.47, 8.2], [4.75, 3.61, 3.67], [2.96, 3.19, 1.95], [10.07, 8.55, 6.35], [6.86, 2.51, 3.11], [5.16, 4.69, 9.73]], "Ti": [[4.45, 0.96, 5.67], [4.0, 4.05, 6.0], [2.02, 7.49, 9.03], [9.87, 5.97, 10.26], [0.45, 3.43, 2.17], [2.74, 11.23, 3.88], [10.53, 4.08, 8.27], [9.8, 3.75, 5.65], [2.92, 4.47, 8.6], [10.41, 4.22, 0.37], [4.4, 6.97, 10.67], [10.22, 2.37, 10.36], [7.72, 1.35, 10.7], [8.0, 3.14, 0.87], [5.69, 9.17, 8.95], [9.46, 4.0, 2.88], [1.21, 11.3, 11.42], [3.46, 8.92, 7.16], [0.63, 8.63, 6.42], [2.28, 6.35, 6.54], [2.13, 1.82, 4.39], [6.05, 10.34, 2.2], [11.14, 7.47, 8.58], [11.96, 8.7, 10.97], [3.07, 4.04, 11.37], [10.29, 1.7, 1.29], [7.22, 7.08, 9.87]], "Zr": [[0.45, 9.73, 1.87], [1.31, 6.98, 3.66], [8.87, 9.33, 8.76], [4.54, 1.08, 2.55], [5.15, 10.01, 5.04], [8.71, 6.02, 7.43], [11.89, 10.29, 8.6], [7.05, 4.8, 4.89], [7.81, 4.15, 9.99], [7.12, 11.54, 6.8], [11.81, 11.34, 4.75], [4.97, 6.49, 7.7], [7.66, 0.21, 1.44], [2.11, 7.79, 0.17], [0.66, 5.19, 10.8], [4.19, 5.63, 1.82], [5.38, 2.07, 8.69], [11.13, 1.32, 7.1], [8.56, 10.12, 4.38], [9.16, 9.15, 1.72], [1.05, 0.66, 2.05], [7.12, 8.3, 6.42], [5.42, 2.8, 11.94], [6.78, 7.72, 3.31], [5.01, 11.88, 11.33], [8.29, 2.28, 7.72], [7.23, 9.77, 11.4], [2.06, 11.55, 6.76], [8.34, 6.25, 0.8], [9.54, 6.76, 4.24], [4.37, 6.78, 4.71], [2.64, 1.29, 9.68], [11.28, 6.76, 1.41], [10.28, 11.23, 11.52], [3.82, 8.65, 2.36], [8.94, 1.28, 4.39], [2.85, 9.95, 9.8], [0.88, 3.73, 6.14]]}}, "density": {"method": "The volume that VASP's r²SCAN gave after the learned potential's quench.", "known_error": "Against 31 measured amorphous metals it was 3% high on average, and its root-mean-square error in a change was 9%.", "g_per_cm3": 6.56}, "resistivity": {"method": "Calculated by the Kubo–Greenwood formula, in r²SCAN without spin, by our plane-wave PAW DFT code, at 500 eV on a shifted 3×3×3 mesh. The formula's delta function is broadened to a half-width of 0.1 eV at 1/e of its height. The conductivity is averaged over the axes. The structure is VASP's relaxed one, with no thermal motion, so the temperature enters only by the Fermi function. Spin–orbit coupling, localisation beyond the cell, and a real sample's impurities, voids and surfaces are left out.", "known_error": "It narrowly missed our bar on 93 measured amorphous metals with under 40% of Mn, Fe and Co. It was about 10% low on average, and the root-mean-square error of the logarithm was 26% (32% among films), against 53% for one constant. By a split made afterwards, the 71 that are based on transition metals give 21% against 28%, with 83% of clearly different pairs in the right order, where our bar is 85%. All ten that measure over 300 µΩ cm came out at 0.4 to 0.7 of that. Only one of the 93 held nitrogen, and none was a boride or phosphide of an early transition metal.", "at_300_k_microohm_cm": 163.0, "at_other_broadenings_microohm_cm": {"0.05 eV": 176.0, "0.2 eV": 161.0, "0.4 eV": 158.0}, "notes_on_the_results": {"cautions": ["Among the checked alloys that were calculated at 100 to 200 µΩ cm, one constant did as well as this method (22%), so a small difference from another such alloy may not be real."]}}, "density_of_states": {"method": "Our sums over the same levels, in r²SCAN without spin, by our plane-wave PAW DFT code, each broadened by exp(−x²/s²) with s = 0.15 eV, and counting both spins.", "known_error": "It wasn't checked against measurements. A measured Sommerfeld coefficient is larger than the bare one, by the electrons' coupling to vibrations and spins.", "at_the_fermi_level_per_ev_and_atom": 0.99}, "run_times": ["r²SCAN ground state and Kubo–Greenwood sums in our DFT code (97 atoms): 323 s on 16 vCPUs (AMD EPYC)."]}